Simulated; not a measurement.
{"formula": "CdS", "space_group": "P6_3mc", "property": "relaxed structure and ground state", "method": {"name": "rev-vdW-DF2", "program": "VASP 6.6.1", "in_general": "The crystal is relaxed with density functional theory in VASP, a plane-wave PAW code, using rev-vdW-DF2, a nonlocal van der Waals functional, with spin. DFT starts from a learned potential's guess (PET-MAD or PET-OMat) where that lies near the starting structure, and from the starting structure too where the guess goes far. A few collinear magnetic orders are tried wherever a moment survives, and the relaxation keeps the starting symmetry unless such an order lowers it. All this is at 0 K, for perfectly ordered crystals, without zero-point energy, spin–orbit coupling or a Hubbard U. VASP gives the energies, forces and stresses, and our own optimiser moves the atoms and the cell, with the stress corrected for the finite cutoff."}, "structure": {"cell": {"a": 4.161, "c": 6.782}, "sites": [["Cd", "2b", "1/3", "2/3", 0], ["S", "2b", "1/3", "2/3", 0.376]], "relaxed_in": "rev-vdW-DF2", "starting_structure": "a measured one from the Crystallography Open Database", "before_relaxation": {"space_group": "P6_3mc", "cell": {"a": 4.15, "c": 6.737}, "sites": [["Cd", "2b", "1/3", "2/3", 0], ["S", "2b", "1/3", "2/3", 0.375]]}}, "values": {"volume_Å3_per_atom": 25.42, "density_g_per_cm3": 4.72, "formation_energy_eV_per_atom": -0.655, "band_gap_eV": 1.01, "least_direct_gap_eV": 1.01, "magnetic_order": "none"}, "measured": ["Measured at an unlisted temperature: a = 4.150 Å and c = 6.737 Å (Ulrich and Zachariasen, Zeitschrift für Kristallographie, 1925; COD 1011054). Cells that old were often given in kX units, and so may be 0.2% too short. The relaxed volume is 1.2% larger. In the measured cell, the relaxed fractional coordinates put every atom within 0.01 Å of its measured place."], "notes_on_the_results": {"notes": ["Relaxed CdS: space group P6_3mc, 4 atoms in the primitive cell, 25.42 Å³ per atom, 4.72 g/cm³", "Neighbours: Cd has 4 S at 2.55 Å [CdS₄ tetrahedron]. S has 4 Cd at 2.55 Å.", "Formation energy: −0.655 eV per atom, from hcp Cd (space group P6_3/mmc) and orthorhombic S₈ (space group Fddd).", "Magnetism: no moments survive from a start with parallel spins.", "Band gap (rev-vdW-DF2): 1.01 eV, direct, at Γ."]}, "run_times": {"this_calculation": ["VASP, rev-vdW-DF2 single point, 2 runs (4 atoms): 19 s (245 k-points) and 22 s (75 k-points, spin-polarised, light settings) on 16 vCPUs.", "The learned potential PET-OMat, finite-difference Hessian to precondition DFT's relaxation (4 atoms): 8 s on 4 vCPUs (Intel Xeon).", "VASP, rev-vdW-DF2 relaxation (4 atoms, 144 k-points, 3 steps): 46 s on 16 vCPUs (Intel Xeon).", "VASP, rev-vdW-DF2 single point with band energies (4 atoms, 144 k-points, bands at 67 k-points): 29 s on 16 vCPUs (AMD EPYC).", "Together these used 31 vCPU-minutes."]}}